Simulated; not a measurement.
{"formula": "Mg8Pt2Cu", "space_group": "Immm", "property": "optical response and colour of a metal", "method": {"name": "r²SCAN", "program": "dft", "known_error": "In our tests on 21 metals, its reflectance near 633 nm missed the measured one by 4 percentage points in the median, but by 19 to 28 in copper, TiN and AuAl₂, and in an earlier test by 38 in VN."}, "notes": ["The spectrum is that of independent particles, without local fields or spin–orbit coupling. The free electrons' damping isn't calculated, but taken as 0.1 eV. The transitions between bands are smeared by 0.1 eV, and their lifetimes, which would smooth peaks and dips, are left out.", "A reflectance is a flat surface's at normal incidence, and the colour is that of its mirror reflection in daylight. They and ε are means over polarisations. The film is free-standing and has that mean ε, and the sunlight is AM1.5G. The sphere is far smaller than the wavelength, and a value for a range is a mean over photon energy. The dip is the lowest clear local minimum from 390 to 750 nm, and its place is only rough.", "The lowest plasmon is taken as the first energy at which ε₁ rises through zero with an ε₂ under 2, or under 5 if that zero is sharp. The strongest peak of energy loss can lie far higher. Over 8 eV ε₁ often grazes zero, so the plasmon can be many eV wide, and another zero could have counted. Its energy hasn't been tested against measurement."], "structure": {"cell": {"a": 4.384, "b": 7.42, "c": 12.343}, "sites": [["Mg", "4g", 0, 0.3148, 0], ["Mg", "4i", 0, 0, 0.1425], ["Mg", "8l", 0, 0.2168, 0.3399], ["Pt", "4j", 0.5, 0, 0.3057], ["Cu", "2b", 0, 0.5, 0.5]], "relaxed_in": "r²SCAN", "starting_structure": "a calculated one from the Alexandria database"}, "values": {"unscreened_plasma_energy_of_free_electrons_eV": 5.63, "least_unscreened_plasma_energy_over_polarisations_eV": 4.63, "polarisation_of_plasmon_and_onset": "along a", "lowest_plasmon_eV": 12.4, "interband_onset_eV": null, "reflectance_percent": {"450 nm": 64, "550 nm": 60, "633 nm": 68, "650 nm": 71}, "permittivity_at_633_nm": {"ε1": -11, "ε2": 12}, "dip_in_reflectance": {"wavelength_nm": 560, "reflectance_percent": 59}, "interband_ε2": {"0.5 eV": 114, "0.75 eV": 74, "1 eV": 38, "1.25 eV": 23, "1.5 eV": 15, "2 eV": 11, "3 eV": 9.3, "5 eV": 2.7}, "plasmonic_quality_−ε1/ε2_at_633_nm": 0.89, "colour_CIELAB": {"L*": 83, "a*": 2, "b*": -2, "C*": 3}, "sunlight_absorbed_by_an_opaque_piece_percent": 26, "daylight_through_a_10_nm_film_percent": 28, "width_of_hyperbolic_range_eV": 0.0, "absorption_of_a_small_sphere_in_water_um2_per_um3": {"400 to 700 nm": 19, "700 to 1350 nm": 3.1}, "mean_interband_ε2_from_800_to_2500_nm": 48}, "ground_state": {"method": "r²SCAN", "program": "dft", "energy_above_hull_meV_per_atom": 57, "magnetic_order": "none"}, "notes_on_the_results": {"notes": ["The free electrons' plasma energy is 5.63 eV (6.4 along a, 5.8 along b and 4.6 along c). The plasmon is given for light polarised along a, where the crystal conducts best. With the transitions between bands, the lowest plasmon lies at 12.40 eV, where that polarisation's ε₁ rises through zero and ε₂, with the free electrons' part, is 0.75.", "Up to 8 eV, the mean ε₂ of the transitions between bands has a local peak of 16 at 2.3 eV. For light polarised along a, the ε₂ of the transitions between bands is already over 1 at 0.3 eV, the lowest energy that is looked at, so no onset is given. A clear window, in which it stays under 1 just above the plasmon, is looked for only where the plasmon lies under 5 eV.", "At 633 nm, depending on the polarisation, it reflects 71% along a, 66% along b and 68% along c, a contrast of 5 points.", "Between 0.5 and 5 eV, a small sphere of it in water absorbs with its most prominent peak at 2.12 eV, where its cross-section for each volume is 17 μm² per μm³ and ε is −6.6 + 9.7i for the polarisation that absorbs most. By 5 eV that cross-section has risen further, to 184. The sphere's plasmon needs ε₁ near −3.5 and a small ε₂."]}, "run_times": {"this_property": ["r²SCAN single point with independent-particle optics (11 atoms, 300 k-points, 150-point k-mesh for the optics, 139 bands, k·p interpolation between the k-points): 2.1 min on 4 vCPUs (Intel Xeon)."]}}